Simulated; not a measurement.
{"formula": "Ba6Rh2PtAg", "space_group": "R3", "property": "relaxed structure and formation energy", "method": {"name": "r²SCAN", "program": "our DFT code", "known_error": "On alloys and other crystals with few anions or none in our tests, it missed measured formation enthalpies by 0.05 eV per atom and volumes by 1.5% on average. Its competing phases and elements may have used any of our builds. Put on one zero, their energies agreed within 0.13 meV per atom in nine of ten, but about one magnetic run in fifty ended in another state."}, "notes": ["The values with spin–orbit coupling rest on a further run, with no atom moved. All the others leave it out. In our tests on six compounds, our DFT code and VASP differed by 0.01 eV per atom on average in the coupling's effect on the formation energy.", "The hull is built from a list of measured and predicted phases of these elements, in the same method. Most of those were relaxed by a learned potential and then loosely by DFT, which in a few left the potential's cell as it was.", "In our tests the cohesive energies of 22 transition metals missed by 0.4 eV per atom on average, and a compound carries its elements' errors in proportion.", "The states at the Fermi level are averaged over about 0.1 eV.", "A label such as Ba1 counts that element's sites, in the structure's order.", "The formation energy is relative to bcc Ba, fcc Rh, fcc Pt and fcc Ag.", "Our list of phases has no other structure of this formula, so none was compared."], "structure": {"cell": {"a": 7.907, "c": 21.727}, "sites": [["Ba", "9b", -0.0015, 0.3509, 0], ["Ba", "9b", 0.0555, 0.7103, 0.8283], ["Rh", "3a", 0, 0, 0.2591], ["Rh", "3a", 0, 0, 0.7548], ["Pt", "3a", 0, 0, 0.0679], ["Ag", "3a", 0, 0, 0.561]], "relaxed_in": "r²SCAN", "before_relaxation": {"source": "a calculated one from the Alexandria database", "space_group": "R3", "cell": {"a": 7.984, "c": 22.011}, "sites": [["Ba", "9b", 0.0001, 0.3471, 0], ["Ba", "9b", 0.0491, 0.7059, 0.8286], ["Rh", "3a", 0, 0, 0.2545], ["Rh", "3a", 0, 0, 0.7479], ["Pt", "3a", 0, 0, 0.0709], ["Ag", "3a", 0, 0, 0.5656]]}}, "values": {"formation_energy_eV_per_atom": -0.307, "energy_above_hull_meV_per_atom": 77, "cohesive_energy_eV_per_atom": 3.47, "band_gap_eV": 0.0, "states_at_fermi_level_per_eV_per_atom": 0.71, "unenhanced_sommerfeld_coefficient_mJ_per_K2_per_mol_of_atoms": 1.67, "density_g_per_cm3": 5.64, "volume_Å3_per_atom": 39.21, "magnetic_order": "none", "formation_energy_with_spin_orbit_eV_per_atom": -0.288, "band_gap_with_spin_orbit_eV": 0.0, "states_at_fermi_level_with_spin_orbit_per_eV_per_atom": 0.71, "dimensions_of_bonding": 3, "is_polar": true, "nearest_neighbours_Å": {"Ba–Rh": 3.0, "Ba–Pt": 3.14, "Ba–Ag": 3.35}, "neighbours": {"Ba1": "2 Rh at 3.04 and 3.19 Å, 1 Pt at 3.15 Å and 1 Ag at 3.44 Å", "Ba2": "2 Rh at 3.00 and 3.19 Å, 1 Pt at 3.14 Å and 1 Ag at 3.35 Å", "Rh1": "6 Ba (3 at 3.04 and 3 at 3.19 Å) [octahedron, angles 81 to 94°]", "Rh2": "6 Ba (3 at 3.00 and 3 at 3.19 Å) [octahedron, angles 86 to 94°]", "Pt": "6 Ba (3 at 3.14 and 3 at 3.15 Å) [octahedron, angles 82 to 100°]", "Ag": "6 Ba (3 at 3.35 and 3 at 3.44 Å) [octahedron, angles 80 to 103°]"}, "lowest_mixture_of_other_formulas": [{"formula": "Ba2Pt", "space_group": "R-3m", "share_of_atoms": 0.3, "formation_energy_eV_per_atom": -0.723, "structure_is_from": "Alexandria"}, {"formula": "Ba3Rh", "space_group": "C2/m", "share_of_atoms": 0.3, "formation_energy_eV_per_atom": -0.224, "structure_is_by_analogy": true}, {"formula": "BaRh", "space_group": "R-3m", "share_of_atoms": 0.25, "formation_energy_eV_per_atom": -0.223, "structure_is_from": "Alexandria"}, {"formula": "BaAg2", "space_group": "P6/mmm", "share_of_atoms": 0.15, "formation_energy_eV_per_atom": -0.291, "structure_is_from": "the Materials Project"}], "energy_above_that_mixture_meV_per_atom": 77}, "notes_on_the_results": {"notes": ["DFT reaches this structure both by itself and after a learned potential has taken the relaxation's first steps. No distortion of lower symmetry was looked for, except any that an order of spins or orbitals brings, so the crystal may be unstable against one.", "The BaAg₂ in the mixture lies 7 meV per atom below a measured form, which is in space group Imma (COD 2009180).", "No lower state came from starting with parallel spins. The first, coarse run had moments, which died in the relaxation."]}, "run_times": {"relaxation_and_ground_state": ["The learned potential PET-MAD, first guess at the structure, which DFT may not use (10 atoms): 11 s on 4 vCPUs (AMD EPYC).", "Our DFT code, r²SCAN single point, 3 runs (10 atoms): from 20 s (98 k-points, light settings) to 79 s (3×3×3 k-mesh, spin-polarised) on 4 vCPUs (Intel Xeon), summing to 2.7 min.", "Our DFT code, r²SCAN single point, 2 runs (10 atoms, 98 k-points, spin-polarised, light settings): 18 to 20 s each on 16 vCPUs (Intel Xeon).", "Our DFT code, r²SCAN relaxation, 3 runs (10 atoms): from 24 s (50 k-points, 5 steps) to 1.8 min (100 k-points, spin-polarised, 6 steps) on 16 vCPUs (Intel Xeon), summing to 2.7 min.", "Our DFT code, r²SCAN single point with band energies (10 atoms, 5×5×5 k-mesh, bands at 112 k-points): 46 s on 16 vCPUs (Intel Xeon).", "Our DFT code, r²SCAN single point with density of states (10 atoms, 4×4×4 k-mesh, 8×8×8 k-mesh for the density of states): 22 s on 16 vCPUs (Intel Xeon).", "Our DFT code, r²SCAN+SOC single point with density of states (10 atoms, 4×4×4 k-mesh, 8×8×8 k-mesh for the density of states): 1.7 min on 16 vCPUs (Intel Xeon).", "Together these used 1.8 vCPU-hours."]}}